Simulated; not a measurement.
{"formula": "Ca4AsNSe", "space_group": "I4mm", "property": "relaxed structure and formation energy", "method": {"name": "r²SCAN", "program": "dft", "known_error": "On compounds other than oxides and halides in our tests, it missed measured formation enthalpies by 0.06 eV per atom and volumes by 1.6% on average. Its competing phases and elements may have used any of our builds. Put on one zero, their energies agreed within 0.13 meV per atom in nine of ten, but about one magnetic run in fifty ended in another state."}, "notes": ["A learned potential took the relaxation's first steps, and DFT finished it. No distortion of lower symmetry was looked for, except any that an order of spins or orbitals brings, so the crystal may be unstable against one.", "The hull is built from a list of measured and predicted phases of these elements, in the same method. Most of those were relaxed by a learned potential and then loosely by DFT, which in a few left the potential's cell as it was.", "A label such as Ca1 counts that element's sites, in the structure's order.", "Our list of phases has no other structure of this formula, so none was compared.", "The gap in r²SCAN is typically 20 to 30% too narrow, by our tests."], "structure": {"cell": {"a": 4.637, "c": 15.121}, "sites": [["Ca", "2a", 0, 0, 0], ["Ca", "2a", 0, 0, 0.3279], ["Ca", "4b", 0, 0.5, 0.1597], ["As", "2a", 0, 0, 0.5237], ["N", "2a", 0, 0, 0.1725], ["Se", "2a", 0, 0, 0.8047]], "relaxed_in": "r²SCAN", "before_relaxation": {"source": "a calculated one from the Alexandria database", "space_group": "I4mm", "cell": {"a": 4.667, "c": 15.204}, "sites": [["Ca", "2a", 0, 0, 0], ["Ca", "2a", 0, 0, 0.3283], ["Ca", "4b", 0, 0.5, 0.1601], ["As", "2a", 0, 0, 0.524], ["N", "2a", 0, 0, 0.1732], ["Se", "2a", 0, 0, 0.8052]]}}, "values": {"formation_energy_eV_per_atom": -1.555, "energy_above_hull_meV_per_atom": 34, "cohesive_energy_eV_per_atom": 4.2, "band_gap_eV": 1.31, "gap_is_direct": false, "least_direct_gap_eV": 1.59, "density_g_per_cm3": 3.35, "volume_Å3_per_atom": 23.22, "magnetic_order": "none", "dimensions_of_bonding": 3, "is_polar": true, "nearest_neighbours_Å": {"Ca–N": 2.33, "Ca–Se": 2.95, "Ca–As": 2.96}, "neighbours": {"Ca1": "1 N at 2.61 Å, 1 Se at 2.95 Å and 4 As at 3.30 Å [CaNSeAs₄ octahedron, angles 84 to 96°]", "Ca2": "1 N at 2.35 Å, 1 As at 2.96 Å and 4 Se at 3.30 Å [CaNAsSe₄ octahedron, angles 84 to 96°]", "Ca3": "2 N at 2.33 Å (170° apart), 2 As at 3.10 Å and 2 Se at 3.19 Å [CaN₂As₂Se₂ octahedron, angles 85 to 97°]", "As": "9 Ca (1 at 2.96, 4 at 3.10 and 4 at 3.30 Å)", "N": "6 Ca (4 at 2.33, 1 at 2.35 and 1 at 2.61 Å)", "Se": "9 Ca (1 at 2.95, 4 at 3.19 and 4 at 3.30 Å)"}, "shortest_distances_of_other_pairs_Å": {"Ca–Ca": 3.28}, "lowest_mixture_of_other_formulas": [{"formula": "Ca3AsN", "space_group": "Pnma", "share_of_atoms": 0.714, "formation_energy_eV_per_atom": -1.296, "structure_is_from": "the Materials Project"}, {"formula": "CaSe", "space_group": "Fm-3m", "share_of_atoms": 0.286, "formation_energy_eV_per_atom": -2.324, "structure_is_from": "the Materials Project"}], "energy_above_that_mixture_meV_per_atom": 34}, "notes_on_the_results": {"notes": ["Through its 4 As, 1 N and 1 Se, Ca1 shares faces with 4 Ca, edges with 8 Ca, and corners with 17 Ca (Ca–N/Se/As–Ca 127 to 180°). Through its 1 As, 1 N and 4 Se, Ca2 shares faces with 4 Ca, edges with 8 Ca, and corners with 17 Ca (Ca–N/As/Se–Ca 126 to 180°). Through its 2 As, 2 N and 2 Se, Ca3 shares faces with 8 Ca, edges with 2 Ca, and corners with 14 Ca (Ca–N/As/Se–Ca 126 to 170°).", "The formation energy is relative to fcc Ca, black As (not its usual form), N₂ molecules and trigonal Se.", "No moments survive from a start with parallel spins.", "The band gap is indirect, from Γ to the zone-boundary point k = (0, 0, 1). The least direct gap lies at a point near k = (0, 0, 0.67). Here k is in the reciprocal axes of the conventional cell."]}, "run_times": {"relaxation_and_ground_state": ["The learned potential PET-MAD, first guess at the structure, which DFT may not use (7 atoms): 8 s on 4 vCPUs (Intel Xeon).", "r²SCAN single point, 2 runs (7 atoms): 9 s (75 k-points, spin-polarised) and 13 s (243 k-points) on 4 vCPUs (AMD EPYC).", "r²SCAN relaxation (7 atoms, 75 k-points, 5 steps): 14 s on 4 vCPUs (AMD EPYC).", "r²SCAN single point with band energies, 4 runs (7 atoms, 75 k-points): from 7 s (bands at 6 k-points) to 15 s (bands at 55 k-points) on 4 vCPUs (AMD EPYC), summing to 39 s.", "Together these used 5.5 vCPU-minutes."]}}